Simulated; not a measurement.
{"property": "core-level binding energies and their shifts (XPS)", "surface": "bare θ-TaN(0001), ending in Ta", "species": "HCOOH (formic acid), after a reaction on the surface. It is split into CH2O (bonded to the surface's Ta) and O (bonded to the surface's Ta). Within the adsorbate 1 C–O bond opened.", "structure_from": "r²SCAN+rVV10 in our DFT code relaxed it, after a search with a learned potential. That search was for the whole adsorbate and met this product on the way, so other products may lie lower, and the barrier to it wasn't calculated. In that functional it lies at -5.41 eV from the clean slab and the free adsorbate.", "series": ["Core levels of the products of the adsorption of the carboxylic acids, RCOOH, on bare θ-TaN(0001), ending in Ta, changing the group R"], "slab": "The slab was cut from the bulk crystal, with 7 atomic layers, and Ta outermost on both sides. The lowest 3 are held at the bulk's places. Here its cell has 48 Ta, 36 N, 2 O, C and 2 H in all, on 0.89 nm², which makes 1.12 of the added species per nm². θ-TaN has the structure of WC, and isn't the usual hexagonal phase, ε. Barrier films are mostly cubic or amorphous. The clean face is metastable, as a rearranged form of a slab of 84 atoms lies about 2.9 eV lower in r²SCAN+rVV10.", "definition": "A binding energy is the energy that takes one electron out of that atom's core shell, with the other electrons relaxed and the nuclei held, as in the main line of an X-ray photoelectron spectrum (XPS). It counts from the Fermi level. For a shift from a gas, the clean face's work function is added. A shift is this line less the other, so that a positive one is a higher binding energy. Its initial-state part is the change in the depth of the shell's Kohn–Sham level without a hole, and its final-state part is the rest, which is negative where the hole is better screened. Satellites, multiplets and vibrations are left out.", "method": "Plane-wave PAW DFT in VASP 6.6.1, in r²SCAN, RPBE and PBEsol, all on that one structure, with a cutoff of 450 eV, real-space projectors, Gaussian smearing of 0.15 eV, a shifted 3×3 mesh, and the Coulomb kernel cut off across the vacuum. The PAW files are Ta_pv, N_GW, O, C and H. Each energy is the difference of two self-consistent total energies, with and without the hole (ΔSCF). The hole is spherical and has no spin, and the rest of the core is frozen. The runs have no spin. The electron goes to the Fermi level. Our own classical correction, for a charge and its mirror image with the calculated dipole, takes out the repulsion of the hole's periodic images. Charges are Bader's, from critic2, and count the hole's own. They're only a rough guide to a shift, since a hole makes its atom's basin swell, and the border between two atoms of one element moves easily. So a species' gain of Bader electrons overstates what the hole draws from the slab, most of all where its atom is bonded to the surface. A bond here is a distance within about 0.4 Å of the sum of two covalent radii.", "scale": "The calculation gives only differences, so each functional is made to match one measured line of each element, which no shift depends on: O 1s at 539.9 eV in H2O gas (as given by Ozaki et al., 2016); C 1s at 290.84 eV in CH4 gas (as given by Wang and Chong, 2025); Ta 4f7/2 at 21.6 eV from the Fermi level in tantalum (as given by the X-Ray Data Booklet); N 1s at 405.52 eV in NH3 gas (as given by Jana and Herbert, 2023).", "known_errors": "Our lab check was on faces of metals, clean and with atoms or small molecules. r²SCAN missed 19 measured shifts of the substrate's own top atoms by 0.07 eV on average, or 20% of their mean size (RPBE by 0.06 eV and PBEsol by 0.06 eV), and by 0.1 at most, and had the right sign in 15 of the 15 of 0.2 eV or more. It missed 34 binding energies by 0.20 eV on average, or 0.05% (RPBE by 0.26 eV and PBEsol by 0.27 eV), and by 0.7 at most. In a change of those from one species or surface to another it missed by 0.29 eV, or 23% of the changes' mean size. That met our own marks. It had no case like this one, with such a species on this sort of substrate, so these values' errors may be larger. The scale of Ta is set in a metallic crystal, and carries over to other materials less well. On such scales r²SCAN's binding energies of gases were off from measurements by -0.1 to +0.1 eV for Sn, -1.2 to -0.3 eV for Ti, -1.1 to -0.3 eV for Cr, +0.3 to +0.4 eV for Fe and +0.2 to +0.9 eV for Co (at most 0.3%), and no other element was tested. A distance between such a line and another element's has that error too, and shifts between like compounds should be surer. On the molecules by which we chose the PAW files, r²SCAN's shifts differed on average from those of all-electron PySCF, whose whole core relaxes, by 0.03 eV for O (2%; 8 molecules; 0.05 eV in the final-state part alone), 0.05 eV for C (1%; 10 molecules; 0.03 eV in the final-state part alone), 0.19 eV for Ta (6%; 3 molecules; 0.07 eV in the final-state part alone) and 0.04 eV for N (1%; 8 molecules; 0.02 eV in the final-state part alone). In tests on Al, Cu or Ru, a line moved by 0.02 eV on average and 0.07 at most with the holes twice as far apart, at the same coverage (6 holes, in PBEsol); by 0.01 eV on average and 0.02 at most with a finer k-mesh (6 holes, in PBEsol); by 0.04 eV on average and 0.14 at most with a cutoff of 600 eV and exact projectors (6 holes, in r²SCAN). At the top of a tall species the holes' distance moved one by 0.11 eV. No thicker slab of a metal was tested. No shift of a surface species from a free molecule was checked against measurements, and such a one also has the error of the face's vacuum level. The lines are for this coverage, and include the field of the species in the other cells. In three PBEsol tests outside metals, a quarter of the coverage moved a line by 0.14 to 0.37 eV, or 14 to 27% of the species' change to the vacuum level. A line also depends on its structure: bonds 0.02 Å shorter moved one molecule's Hf 4f by 0.22 eV.", "substrate": {"about": "Its own lines are of a hole in a supercell of 128 atoms of the bulk crystal, at the slab's calculated lattice. The scales' crystals have lattices of their own, so even a pure metal's line can differ a little from the one that sets its scale.", "binding_energy_eV": {"Ta 4f7/2": {"r²SCAN": 23.52, "RPBE": 23.37, "PBEsol": 23.3}, "N 1s": {"r²SCAN": 397.9, "RPBE": 398.02, "PBEsol": 398.23}}, "clean_face's_work_function_eV": {"r²SCAN": 5.14, "RPBE": 4.93, "PBEsol": 5.16}, "work_function_with_the_species_in_r²SCAN_eV": 4.78}, "lines": [{"line": "O 1s", "atom": "O1", "which_is": "O, bonded to 3 Ta of the surface", "atoms_like_it_with_itself": 1, "bond_lengths_ang": {"surface Ta": [2.0, 2.02, 2.14]}, "height_over_the_clean_face's_outermost_heavy_atom_ang": 1.2, "binding_energy_eV": {"r²SCAN": 530.42, "RPBE": 530.5, "PBEsol": 530.71}, "shifts": [{"from": "free HCOOH's O bonded to C", "eV": {"r²SCAN": -3.32, "RPBE": -3.36, "PBEsol": -3.09}, "initial-state_part_in_r²SCAN_eV": 1.22, "final-state_part_in_r²SCAN_eV": -4.54}], "in_r²SCAN": {"bader_charge_without_and_with_the_hole_e": [-1.18, -0.77], "species'_gain_of_bader_electrons_with_the_hole": 0.61, "correction_for_the_hole's_images_already_included_eV": 0.0}}, {"line": "C 1s", "atom": "C2", "which_is": "C in CH2O, bonded to H and O, and to 3 Ta of the surface", "atoms_like_it_with_itself": 1, "bond_lengths_ang": {"H": [1.15], "O": [1.45], "surface Ta": [2.18, 2.2, 2.28]}, "height_over_the_clean_face's_outermost_heavy_atom_ang": 1.4, "binding_energy_eV": {"r²SCAN": 284.39, "RPBE": 284.49, "PBEsol": 284.66}, "shifts": [{"from": "free HCOOH's C bonded to H and 2 O", "eV": {"r²SCAN": -6.19, "RPBE": -6.02, "PBEsol": -5.77}, "initial-state_part_in_r²SCAN_eV": -1.24, "final-state_part_in_r²SCAN_eV": -4.95}], "in_r²SCAN": {"bader_charge_without_and_with_the_hole_e": [-0.41, -0.87], "species'_gain_of_bader_electrons_with_the_hole": 0.83, "correction_for_the_hole's_images_already_included_eV": 0.0}}, {"line": "O 1s", "atom": "O3", "which_is": "O in CH2O, bonded to H and C, and to Ta of the surface", "atoms_like_it_with_itself": 1, "bond_lengths_ang": {"H": [0.97], "C": [1.45], "surface Ta": [2.31]}, "height_over_the_clean_face's_outermost_heavy_atom_ang": 2.3, "binding_energy_eV": {"r²SCAN": 532.66, "RPBE": 532.68, "PBEsol": 532.78}, "shifts": [{"from": "free HCOOH's O bonded to H and C", "eV": {"r²SCAN": -2.95, "RPBE": -3.03, "PBEsol": -2.83}, "initial-state_part_in_r²SCAN_eV": 1.01, "final-state_part_in_r²SCAN_eV": -3.96}], "in_r²SCAN": {"bader_charge_without_and_with_the_hole_e": [-1.17, -0.84], "species'_gain_of_bader_electrons_with_the_hole": 0.73, "correction_for_the_hole's_images_already_included_eV": -0.01}}, {"line": "Ta 4f7/2", "atom": "Ta4", "which_is": "surface Ta bonded to 3 N, and to 2 O and C of the species", "atoms_like_it_with_itself": 1, "bond_lengths_ang": {"N": [2.27, 2.27, 2.27], "species O": [2.14, 2.31], "species C": [2.28]}, "height_over_the_clean_face's_outermost_heavy_atom_ang": 0.1, "binding_energy_eV": {"r²SCAN": 23.29, "RPBE": 23.22, "PBEsol": 23.2}, "shifts": [{"from": "the substrate's own line", "eV": {"r²SCAN": -0.23, "RPBE": -0.14, "PBEsol": -0.1}, "initial-state_part_in_r²SCAN_eV": 0.07, "final-state_part_in_r²SCAN_eV": -0.3}], "in_r²SCAN": {"bader_charge_without_and_with_the_hole_e": [1.42, 0.87], "correction_for_the_hole's_images_already_included_eV": 0.0}}, {"line": "Ta 4f7/2", "atom": "Ta5", "which_is": "surface Ta bonded to H and 3 N, and to C of the species", "atoms_like_it_with_itself": 1, "bond_lengths_ang": {"H": [2.08], "N": [2.23, 2.24, 2.28], "species C": [2.2]}, "height_over_the_clean_face's_outermost_heavy_atom_ang": 0.0, "binding_energy_eV": {"r²SCAN": 22.78, "RPBE": 22.74, "PBEsol": 22.72}, "shifts": [{"from": "the substrate's own line", "eV": {"r²SCAN": -0.74, "RPBE": -0.63, "PBEsol": -0.58}, "initial-state_part_in_r²SCAN_eV": -0.32, "final-state_part_in_r²SCAN_eV": -0.42}], "in_r²SCAN": {"bader_charge_without_and_with_the_hole_e": [1.02, 0.41], "correction_for_the_hole's_images_already_included_eV": 0.0}}, {"line": "Ta 4f7/2", "atom": "Ta6", "which_is": "surface Ta bonded to 3 N, and to O of the species", "atoms_like_it_with_itself": 2, "bond_lengths_ang": {"N": [2.24, 2.25, 2.25], "species O": [2.02]}, "height_over_the_clean_face's_outermost_heavy_atom_ang": 0.0, "binding_energy_eV": {"r²SCAN": 22.99, "RPBE": 22.92, "PBEsol": 22.91}, "shifts": [{"from": "the substrate's own line", "eV": {"r²SCAN": -0.54, "RPBE": -0.45, "PBEsol": -0.4}, "initial-state_part_in_r²SCAN_eV": -0.14, "final-state_part_in_r²SCAN_eV": -0.4}], "in_r²SCAN": {"bader_charge_without_and_with_the_hole_e": [1.15, 0.55], "correction_for_the_hole's_images_already_included_eV": 0.0}}, {"line": "Ta 4f7/2", "atom": "Ta7", "which_is": "surface Ta bonded to 3 N, and to C of the species", "atoms_like_it_with_itself": 1, "bond_lengths_ang": {"N": [2.23, 2.24, 2.26], "species C": [2.18]}, "height_over_the_clean_face's_outermost_heavy_atom_ang": 0.0, "binding_energy_eV": {"r²SCAN": 22.46, "RPBE": 22.42, "PBEsol": 22.41}, "shifts": [{"from": "the substrate's own line", "eV": {"r²SCAN": -1.06, "RPBE": -0.94, "PBEsol": -0.89}, "initial-state_part_in_r²SCAN_eV": -0.67, "final-state_part_in_r²SCAN_eV": -0.39}], "in_r²SCAN": {"bader_charge_without_and_with_the_hole_e": [1.09, 0.4], "correction_for_the_hole's_images_already_included_eV": 0.0}}], "agreement_of_the_functionals": {"shifts_whose_sign_they_agree_on": 6, "shifts_whose_sign_they_disagree_on": 0, "other_shifts_within_0.1_eV_of_zero_in_one_or_more": 1, "their_mean_span": "0.21 eV, or 10% of the shifts' mean size"}, "clean_face's_top_atoms'_binding_energies_in_r²SCAN_eV": ["Ta bonded to 3 N, 0.0 Å deep: 22.60", "Ta bonded to 6 N, 2.9 Å deep: 23.29"], "structure": {"about": "In Å, with z along the outward normal. The atoms with lines are numbered, and the rest of the species and the slab's nearest atoms follow.", "cell_ang": [[10.15, 0.0, 0.0], [-5.075, 8.79, 0.0], [0.0, 0.0, 22.0]], "atoms": ["O1 0.00 0.00 0.00", "C2 -2.72 1.61 0.26", "O3 -1.56 1.86 1.08", "Ta4 -0.89 1.59 -1.11", "Ta5 -3.46 0.10 -1.17", "Ta6 1.64 0.14 -1.17", "Ta7 -3.46 3.07 -1.19", "H -1.58 2.80 1.31", "H -3.32 0.79 0.79", "Ta -0.89 -1.35 -1.18", "N -2.60 -1.34 -2.65", "N -2.58 1.61 -2.62", "N -5.13 0.13 -2.65", "N -5.15 3.06 -2.66", "N -0.05 0.14 -2.64", "N 2.49 1.60 -2.65", "N 2.49 -1.32 -2.66", "N -2.59 4.54 -2.66", "N -0.06 3.06 -2.64", "Ta -3.44 3.07 -4.06", "Ta -3.43 0.13 -4.06", "Ta -3.41 5.96 -1.20", "Ta 1.64 0.14 -4.06", "Ta -3.44 -2.81 -1.18", "Ta -5.97 4.52 -1.19", "Ta 4.16 1.60 -1.20", "Ta -5.99 -1.35 -1.19", "Ta -0.90 1.60 -4.06", "Ta 1.67 3.09 -1.20", "Ta -0.90 4.55 -1.21"]}, "run_times": ["the ground state of a slab in VASP, in PBEsol and then RPBE and then r²SCAN (89 atoms): 1,350 s on 16 vCPUs (Intel Xeon).", "a core hole of a slab in VASP, in PBEsol and then RPBE and then r²SCAN, 7 runs (89 atoms): 1,213 to 2,692 s each on 16 vCPUs (AMD EPYC, Intel Xeon)."]}